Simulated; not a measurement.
{"what": "The passage of one Pd atom through monolayer h-BN with a four-atom hole (one B and its three neighbours).", "series": ["Metals through monolayer h-BN with a four-atom hole (one B and its three neighbours) (the metal changes)", "Pd through openings in monolayer h-BN (the opening changes)"], "method": "Plane-wave PAW DFT in our DFT code, with a smooth cutoff about 510 eV, Gaussian smearing of 0.01 eV, a dipole correction and a search for lower electronic states at each minimum and top. Structures, and every value that names no other method, are from r²SCAN+rVV10 on Γ alone, at its own lattice constant. The values of HSE06+rVV10, rev-vdW-DF2, RPBE are single points at those structures, and not their own minima or saddles. HSE06's rVV10 has our DFT code's own fitted damping. RPBE has no dispersion. The periodic cell is neutral, with one guest, and the sheet free-standing, with no substrate, metal film or field. Energies are static, with no zero-point or thermal terms, and with collinear spin and no spin–orbit coupling.", "search": "The learned potential PET-MAD-S 1.6 proposed the structures: it dropped the atom on up to ten spots of each face (or of one, where they're alike) and put it at 16 random places in the sheet, all within 3.1 Å of the defect's middle. The minima and tops given here were then relaxed in r²SCAN+rVV10, with every atom free and the cell fixed, the tops by a climbing elastic band. The atom was also dropped into the widest channel in r²SCAN+rVV10 itself. The path is the lowest over all those hops, which may be joined through copies by symmetry. Hops that looked far lower than the highest weren't climbed. No path was tried on which the atom stays behind in place of one of the sheet's, so a lower route may exist.", "lab_check": "The barriers are unchecked, as we found no measured one for a metal's passage through a known opening. Against related measurements, mostly on supported sheets or bulk crystals, r²SCAN+rVV10 missed two of our marks. Taking a top under the free atom's energy plus 0.3 eV as passable, it gave 4 of 5 reported outcomes (3 of them inferred with DFT's help), but not the only one that was blocked, Au at bilayer silica. For K on graphene it gave a binding 46% (0.46 eV) stronger, and a height just over 7% lower, than those on graphite, against marks of 25% and 7%. It met our marks on 6 bond lengths in graphene's holes (1.2% off on average; 4 are EXAFS fits of N-doped carbon powders) and on adatoms' sites and magnetism (5 of 6 right, but not Co's site).", "known_errors": "The search can miss a lower path or minimum. A second one, with other random starts and twice the effort, moved 5 of 58 random cases' barriers by over 0.1 eV: one down by 0.4 eV (53%), and four up by 8 to 14%. Another learned potential led DFT to a barrier over 0.1 eV lower in 2 of 27 (by 4 to 5%), and to such a deeper minimum in 1 of 28 (by 7% of its binding). Cells about twice as large moved 10 barriers by 0.05 eV on average (1.5% of their mean, but 45% of the smallest), and their binding energies by up to 7%, though the cases that depend most on the k-mesh weren't among them. In 4 cases VASP, on the same structures, differed by up to 0.02 eV in the barrier (at most 8%) and up to 0.13 eV in the binding energy (29% of that one).", "definitions": "A minimum counts if the guest has pulled none of the sheet's atoms from its place and lies within 3.9 Å of the defect's axis, or else only where no other was found. A landing is the lowest such one that an atom dropped from that side relaxed into, which can lie within the sheet, or at which the proposed paths stopped at over 0.5 Å from the middle on that side, if the way from there has the same top. A barrier is the path's top over that landing, so it leaves out the energy to get away again afterwards. The binding energy is the free atom's and the empty sheet's, less that of the deepest minimum that counts, which needn't lie on the path. A height is over the sheet's middle plane, as that lies about the atom. The solid metal is fcc Pd.", "empty_sheet": {"cell": "B35N33", "unstrained_lattice_constant_A": 2.499, "faces_are_alike": true, "widest_straight_channel_radius_to_the_nuclei_A": 2.35, "buckling_A": 0.0, "cell_moment_muB": {"r²SCAN+rVV10": 0.0, "HSE06+rVV10": 0.0, "rev-vdW-DF2": 0.0, "RPBE": 0.0}, "highest_filled_and_lowest_empty_level_from_the_upper_vacuum_eV": {"r²SCAN+rVV10": [-6.24, -2.05], "HSE06+rVV10": [-6.78, -1.82]}, "about": "This is the lowest form that was found from starts near the plain cut. One whose atoms have hopped to other sites could be lower.", "largest_move_as_the_opening_relaxed_A": 0.27}, "free_atom_moment_muB": {"r²SCAN+rVV10": 0.0, "HSE06+rVV10": 0.0, "rev-vdW-DF2": 0.0, "RPBE": 0.0}, "outcome": "From above the atom relaxes as far as it does from below, so no barrier was found on the way in. What holds it back is the depth of its minimum. In r²SCAN+rVV10 the opening holds the atom 3.1 eV more tightly than the perfect sheet does, so getting away costs more than passing.", "energies": {"barrier_from_above_eV": {"r²SCAN+rVV10": 0.0}, "binding_energy_eV": {"r²SCAN+rVV10": 4.39, "HSE06+rVV10": 3.89, "rev-vdW-DF2": 3.88, "RPBE": 2.91}, "deepest_minimum_over_the_solid_metal_eV": {"r²SCAN+rVV10": 0.05}, "deepest_minimum_over_an_adatom_on_the_perfect_sheet_eV": {"r²SCAN+rVV10": -3.09, "HSE06+rVV10": -2.9, "rev-vdW-DF2": -2.77, "RPBE": -2.43}}, "agreement": {"binding_energy": "The 4 functionals span 1.48 eV (34% of r²SCAN+rVV10's value), and agree on the sign."}, "landing_from_above": {"height_A": -0.01, "nearest_neighbours_A": {"B": [2.05, 2.06]}, "guest_hirshfeld_moment_muB": 0.0, "guest_bader_charge_e": -0.29, "largest_move_of_a_sheet_atom_A": 0.26, "cell_moment_muB": {"r²SCAN+rVV10": 0.0, "HSE06+rVV10": 0.0, "rev-vdW-DF2": 0.0, "RPBE": 0.0}, "highest_filled_and_lowest_empty_level_from_the_upper_vacuum_eV": {"r²SCAN+rVV10": [-4.76, -2.05], "HSE06+rVV10": [-5.33, -1.84]}}, "structures": {"about": "Cartesian positions in Å, from r²SCAN+rVV10, of the guest and of 24 of the sheet's atoms about its way.", "cell": [[14.996, 0.0, 0.0], [-7.498, 12.987, 0.0], [0.0, 0.0, 14.0]], "empty": ["B -1.00 2.13 0.00", "N -1.22 3.57 0.00", "B 2.49 -4.29 0.00", "B 1.34 -1.93 0.00", "N 2.48 -2.84 0.00", "B 2.34 -0.19 0.00", "N 3.70 -0.73 0.00", "B 1.00 2.13 0.00", "N 2.26 1.31 0.00", "B 0.00 4.34 0.00", "N 1.22 3.57 0.00", "B 3.76 -2.17 0.00", "B 3.61 2.09 0.00", "B -4.96 -0.01 0.00", "N -3.70 -0.73 0.00", "B -2.49 -4.29 0.00", "B -3.76 -2.17 0.00", "N -2.48 -2.84 0.00", "B -2.34 -0.19 0.00", "B -3.61 2.09 0.00", "N -2.26 1.31 0.00", "B 0.00 -4.17 0.00", "B -1.34 -1.93 0.00", "N 0.00 -2.61 0.00"], "landing_from_above": ["Pd -0.35 -0.22 -0.01", "B -1.14 2.16 0.00", "N -1.24 3.61 0.00", "B 2.50 -4.32 0.00", "B 1.29 -2.07 0.00", "N 2.50 -2.87 0.00", "B 2.36 -0.14 0.00", "N 3.69 -0.74 0.00", "B 1.05 2.12 0.00", "N 2.32 1.34 0.00", "B -0.01 4.35 0.00", "N 1.21 3.57 0.00", "B 3.76 -2.18 0.00", "B 3.64 2.10 0.00", "B -4.96 0.01 0.00", "N -3.68 -0.68 0.00", "B -2.47 -4.30 0.00", "B -3.69 -2.13 0.00", "N -2.43 -2.85 0.00", "B -2.40 0.03 0.00", "B -3.72 2.18 0.00", "N -2.44 1.49 0.00", "B 0.03 -4.32 0.00", "B -1.17 -2.10 0.00", "N 0.06 -2.87 0.00"]}, "run_times": ["relaxation with r²SCAN+rVV10 in our DFT code (2 atoms): 4 s on 8 vCPUs (AMD EPYC).", "starting structures, relaxed by the learned potential PET-MAD-S 1.6 (68 atoms): 52 s on 4 vCPUs (AMD EPYC).", "r²SCAN+rVV10 relaxations in our DFT code, with searches for lower electronic states, 22 runs (68 to 69 atoms): 28 to 183 s each on 16 vCPUs (AMD EPYC).", "a search for resting places and paths, by the learned potential PET-MAD-S 1.6 (69 atoms): 102 s on 8 vCPUs (Intel Xeon).", "single points in our DFT code, with searches for lower electronic states, by r²SCAN+rVV10, rev-vdW-DF2, RPBE, 3 runs (1 to 69 atoms): 40 to 225 s each on 16 vCPUs (AMD EPYC).", "HSE06+rVV10 single point in our DFT code, started from r²SCAN+rVV10's, with searches for lower electronic states, 3 runs (1 to 69 atoms): 22 to 29 s each on one H200.", "r²SCAN+rVV10 relaxation of the solid metal in our DFT code (1 atoms): 19 s on 8 vCPUs (AMD EPYC)."]}